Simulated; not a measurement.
{"property": "adsorption energy", "adsorbate": "Hacac", "adsorbate_name": "acetylacetone (enol)", "adsorbate_formula": "C5H8O2", "surface": "dried amorphous SiO₂, with strained, exposed Si and 1.4 free OH per nm²", "series": ["Adsorption of the β-diketones on dried amorphous SiO₂, with strained, exposed Si and 1.4 free OH per nm², changing the end groups", "Adsorption of Hacac on amorphous SiO₂, changing how the surface is ended"], "definition": "The energy of the slab with one adsorbate, less those of the relaxed clean slab and the free adsorbate, so that a negative one means binding. It has no zero-point, thermal or spin–orbit term.", "method": "Plane-wave PAW DFT, with a dipole correction and Gaussian smearing of 0.01 eV, extrapolated to none. r²SCAN+rVV10 relaxed the slabs at a cutoff of 570 eV with the Γ point. rev-vdW-DF2, RPBE-D3, HSE06-D3 and ωB97M-V are self-consistent single points on those structures, at 510 eV (570 for ωB97M-V). D3 is the dftd3 library's, with zero damping for RPBE and Becke–Johnson damping for HSE06. The free adsorbate is in a box, at Γ, relaxed from a conformer that the learned potential OrbMol chose. The DFT code's cutoffs are the middle of a smooth edge, and its single points have its search for lower electronic states. The slab's runs have no spin, and that with the adsorbate was tested for a magnetic state.", "slab": "The slab was cut from a glass that the learned potential PET-MAD-S 1.6 quenched from the melt, and that r²SCAN+rVV10 relaxed to zero stress. Its lower part is held, and the cut bonds there are capped with H or OH. That potential chose which silanols to condense, and annealed the top, and r²SCAN+rVV10 then chose among several forms. Its cell has 58 O, 29 Si and 8 H, and one adsorbate on one side, which is 0.69 per nm².", "search": "The learned potential PET-MAD with D3 and another learned potential proposed poses from 240 starts and 48 further moves. DFT took a few steps in 13 trials, and went on to relax 6. The search was for the whole molecule, and didn't look for its reactions, whose products may lie much lower. Starts were put in contact, so a barrier may lie between the gas and a structure here.", "known_errors": "Against 14 measured energies of small molecules on hydroxylated silica, r²SCAN+rVV10 failed our check. It missed them by 0.51 eV on average (95% of their mean), mostly binding too strongly, and changes between like cases by 0.30 eV (326%). The other methods' errors in the energies were 83% in rev-vdW-DF2, 78% in RPBE-D3, 101% in HSE06-D3 and 93% in ωB97M-V. All but one of those cases set a powder against the best site of a small patch of glass, which has deep hollows and strained Si. They leave out additions across a Si–O bond, by a rule made after the first results. On quartz, the one crystal, r²SCAN+rVV10's error was 5%. In 76 adsorptions of molecules on silicon and, less often, its oxide and nitride, mostly weak ones, the mean differences from our values corrected to CCSD(T) were 8% (0.05 eV) for r²SCAN+rVV10, 10% for rev-vdW-DF2, 12% for ωB97M-V, 15% for RPBE-D3 and 17% for HSE06-D3. In 70 random cases, two searches that were at least as thorough as this one differed by over 0.05 eV in five (by up to 1.2 eV, or about 50%), and in a sixth only one of them found a minimum with the molecule whole. So a lower structure is missed in a few per cent or more. In 25 cases, 1.3 to 2 times the area moved the energy by 0.02 eV on average (1%), and 0.19 at most. In 27 cases on nine crystalline faces, a slab half as thick again moved it by 0.01 eV on average (1%) and 0.08 at most, but on rutile TiO₂(110) the thickness moved it by up to 0.3 eV (12%). ", "notes": ["This is one patch of 1.5 nm² of one glass, whose sites differ from each other and from other patches'. It has strained small rings, and hollows about 5 Å deep. Its two silanols are a vicinal pair, with no hydrogen bond. One top Si is strongly flattened, and may be unusually reactive.", "The energies here count from a higher, metastable form."], "lower_product_from_another_start": {"about": "So in r²SCAN+rVV10 the whole adsorbate is at best metastable. The barrier to this wasn't calculated and may be high, and other products may lie lower.", "binding": "It is split into C5H7O2 (bonded to the surface's Si) and H (bonded to the surface's O). Within the adsorbate 1 O–H bond opened. Within the slab 1 Si–O bond opened."}, "in_r²SCAN+rVV10": {"geometry": {"about": "A bond here is a distance within 0.4 Å of the sum of two covalent radii, or 0.3 Å with H.", "binding": "1 of its O is bonded to 1 Si of the surface. It donates 1 hydrogen bond and accepts 1 hydrogen bond.", "bonds_to_the_surface": {"adsorbate O (which had bonds to 1 C) to surface Si (which had bonds to 4 O)": {"ang": [1.72], "bond_index_ICOBI": [0.57]}}, "hydrogen_bonds_ang": [{"adsorbate O–H···O": 1.47}, {"surface O–H···O": 2.04}], "height_of_its_lowest_O_over_the_outermost_O_ang": -0.67, "its_most_changed_bonds_free_and_adsorbed_ang": {"C–O": [[1.254, 1.299], [1.312, 1.298]], "C–C": [[1.426, 1.392], [1.376, 1.399], [1.501, 1.481], [1.486, 1.483]]}, "largest_move_in_the_slab_but_for_H_ang": {"O": 0.5}, "shortest_distance_to_its_periodic_images_ang": 7.44}, "parts_of_the_energy_eV": {"straining_the_slab": 1.46, "straining_the_adsorbate": 0.92, "joining_the_two_in_those_shapes": -4.18}, "rVV10's_term_within_the_whole_eV": -0.48, "bader_charges_e": {"net_on_the_adsorbate's_atoms": 0.0, "at_its_closest_bonds_before_and_after": {"adsorbate O (which had bonds to 1 C)": [-1.2, -1.39], "surface Si (which had bonds to 4 O)": [3.31, 3.35]}}, "dipole_of_the_free_adsorbate_debye": 3.12, "shift_of_the_vacuum_level_on_adsorption_eV": -0.71, "other_relaxed_structures": [{"binding": "No atom of it is within bonding distance of the surface. It accepts 1 hydrogen bond.", "energy_from_the_same_zero_eV": -0.91}], "structure": {"about": "In Å, from the slab's nearest atom, with z along the outward normal.", "cell_ang": [[12.048, 0.0, 0.0], [-0.184, 12.041, 0.0], [0.0, 0.0, 31.0]], "adsorbate": ["C 0.50 -3.04 3.44", "C 0.79 -1.74 2.80", "O -0.23 -1.02 2.45", "C 2.10 -1.27 2.68", "C 2.52 -0.03 2.20", "C 3.90 0.45 2.43", "O 1.78 0.82 1.54", "H -0.03 -3.66 2.71", "H -0.19 -2.88 4.27", "H 1.39 -3.56 3.78", "H 2.87 -1.89 3.10", "H 3.87 1.49 2.78", "H 4.45 -0.17 3.12", "H 4.42 0.47 1.47", "H 0.97 0.43 1.01"], "nearest_atoms_of_the_slab": ["O 0.00 0.00 0.00", "Si -1.10 -1.03 0.96", "H 1.59 2.76 2.11", "O -1.83 0.45 1.37", "O -0.18 -2.38 0.38", "Si 0.00 0.71 -1.45", "O 3.66 0.39 -1.19", "O -2.61 -1.87 1.10", "O 1.34 1.60 -1.61", "O 4.56 -1.93 -0.18", "O 1.79 -5.81 1.87", "O 1.75 3.69 2.31", "O 4.18 -4.03 1.42", "O 2.07 -1.69 -1.01", "O 7.68 0.07 1.41", "O 1.97 -4.04 0.05", "Si 3.59 -1.25 -1.29", "O 6.57 -2.42 1.45", "Si 2.92 -5.01 0.93", "Si 1.02 -2.87 -0.59", "Si 2.94 1.78 -1.69", "O 3.34 3.08 -0.77", "Si 5.34 -3.14 0.58", "O -1.30 1.68 -1.72", "O -0.08 -0.46 -2.56"]}}, "orbital_levels_from_the_vacuum_eV": {"about": "A thin slab's edges differ from a thick crystal's, and may be those of either face. An empty level within 1.2 eV of the vacuum is left out.", "r²SCAN+rVV10": {"clean_slab_over_the_whole_zone": {"highest_filled": -8.0, "lowest_empty": -2.19}, "free_adsorbate": {"highest_filled": -6.14, "lowest_empty": -2.11}, "with_the_adsorbate_on_the_mesh": {"highest_filled": -6.98, "lowest_empty": -3.66, "shares_of_those_on_the_adsorbate": [0.01, 0.96]}}, "HSE06": {"clean_slab_over_the_whole_zone": {"highest_filled": -8.93, "lowest_empty": -2.01}, "free_adsorbate": {"highest_filled": -6.67, "lowest_empty": -1.78}, "with_the_adsorbate_on_the_mesh": {"highest_filled": -7.87, "lowest_empty": -3.33, "shares_of_those_on_the_adsorbate": [0.23, 0.96]}}}, "runs_below": "They are those on the slab with its adsorbate, and any that ran out of memory. The references' had like inputs, and are left out with their warnings. The first steps were stopped after six on purpose, which the DFT code can call a failure.", "run_times": ["relaxations with a learned potential, and not DFT (110 atoms): 52 s on one shared H100.", "search for poses with the learned potential PET-MAD-S 1.6.0 and D3 (110 atoms): 2,004 s on 16 vCPUs (AMD EPYC).", "r²SCAN+rVV10 first steps from several poses in the DFT code, 4 runs (110 atoms): 165 to 326 s each on 8 vCPUs (AMD EPYC).", "r²SCAN+rVV10 relaxation, 6 runs (110 atoms): 64 to 190 s each on 8 vCPUs (AMD EPYC).", "r²SCAN+rVV10 single point, 4 runs (110 atoms): 110 to 220 s each on 8 vCPUs (AMD EPYC).", "rev-vdW-DF2 and RPBE single points, 2 runs (110 atoms): 50 to 58 s each on 8 vCPUs (AMD EPYC, Intel Xeon).", "HSE06 single point, 2 runs (110 atoms): 14 to 15 s each on one H200.", "ωB97M-V single point (110 atoms): 24 s on one H100.", "ωB97M-V single point (110 atoms): 29 s on one H200."]}